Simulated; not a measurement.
{"formula": "K5H3Br2", "space_group": "C2/m", "property": "spin–orbit splittings at the band edges", "method": {"name": "r²SCAN with spin–orbit coupling", "program": "dft", "known_error": "In our tests on 11 semiconductors with no atom heavier than tellurium, r²SCAN's split-off energies were typically 5% under the measured ones (in Carrier and Wei, arXiv:cond-mat/0403409), while its gaps are usually too narrow, and its spin splittings have had only one test against measurement (Sakano et al., arXiv:1205.3005)."}, "notes": ["The bands, and so the gap, were made self-consistent with spin–orbit coupling, with no atom moved.", "The crystal has an inversion, which with time reversal keeps every level twofold, so no band's spins are split.", "Coordinates of k are in the reciprocal axes of the conventional cell.", "The remaining notes are on the crystal's structure and ground state.", "The gap in r²SCAN+rVV10 is typically 20 to 30% too narrow, by our tests."], "values": {"r²SCAN_gap_without_the_coupling_eV": 3.91, "r²SCAN_gap_with_the_coupling_eV": 3.91, "valence_top_at": "near k = (0.02, 0.4, −0.02)", "conduction_bottom_at": "zone-boundary point k = (1, 0, −0.5)", "valence_spin_splitting_meV": 0, "valence_spin_splitting_coefficient_α_eV_Å": 0, "conduction_spin_splitting_meV": 0, "conduction_spin_splitting_coefficient_α_eV_Å": 0}, "structure": {"cell": {"a": 14.731, "b": 4.292, "c": 10.59, "beta": 124.72}, "sites": [["K", "2a", 0, 0, 0], ["K", "4i", 0.0817, 0, 0.4086], ["K", "4i", 0.3083, 0, 0.182], ["H", "2d", 0, 0.5, 0.5], ["H", "4i", 0.1142, 0, 0.8764], ["Br", "4i", 0.3256, 0, 0.733]], "relaxed_in": "r²SCAN+rVV10", "starting_structure": "a calculated one from the Alexandria database"}, "ground_state": {"method": "r²SCAN+rVV10", "program": "dft", "energy_above_hull_meV_per_atom": 17, "magnetic_order": "none"}, "notes_on_the_results": {"notes": ["Without the coupling, neither edge is a threefold level that lies clear of the other bands, so no split-off energy is given."]}, "run_times": {"this_property": ["r²SCAN single point, 2 runs (10 atoms): 8 s (40 k-points) and 16 s (144 k-points) on 4 vCPUs (Intel Xeon).", "r²SCAN single point with band energies (10 atoms, 40 k-points, bands at 88 k-points): 5 s on 16 vCPUs (Intel Xeon).", "r²SCAN single point with band energies, 2 runs (10 atoms, 40 k-points): 12 s (bands at 22 k-points) and 14 s (bands at 25 k-points) on 4 vCPUs (Intel Xeon).", "r²SCAN+SOC single point with band energies (10 atoms, 40 k-points, with a search for the band edges over many further k-points): 17 s on 16 vCPUs (Intel Xeon).", "Together these used 9.2 vCPU-minutes."]}}